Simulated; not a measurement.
{"formula": "Sr2LaZn2", "space_group": "P4/mbm", "property": "electric field gradients and quadrupole couplings", "method": {"name": "r²SCAN", "program": "dft", "known_error": "In our tests on 74 crystals, 83 quadrupole couplings of various elements lay typically 10% from the measured ones, and within 25% four times in five, though small ones can be far off."}, "notes": ["The gradients are for atoms at rest. Vzz is the tensor's principal value of largest size. A coupling is the size of eQVzz/h, for the isotope's tabulated quadrupole moment Q (Stone, IAEA, INDC(NDS)-0833, 2021)."], "caution": "Some of these results are doubtful; see the notes after them.", "values": {"sites": {"Sr": {"Vzz_1e21_V_per_m2": -2.98, "asymmetry": 0.56, "isotope": "87Sr", "quadrupole_coupling_size_MHz": 22.0, "highest_NQR_line_MHz": 3.56}, "La": {"Vzz_1e21_V_per_m2": 5.8, "asymmetry": 0.0, "Vzz_axis": "along c", "isotope": "139La", "quadrupole_coupling_size_MHz": 28.9, "highest_NQR_line_MHz": 6.19}, "Zn": {"Vzz_1e21_V_per_m2": -3.85, "asymmetry": 0.52, "isotope": "67Zn", "quadrupole_coupling_size_MHz": 11.4, "highest_NQR_line_MHz": 3.25}}}, "structure": {"cell": {"a": 7.827, "c": 5.311}, "sites": [["Sr", "4g", 0.1729, 0.6729, 0], ["La", "2b", 0, 0, 0.5], ["Zn", "4h", 0.3865, 0.8865, 0.5]], "relaxed_in": "r²SCAN", "starting_structure": "a calculated one from the Alexandria database"}, "ground_state": {"method": "r²SCAN", "program": "dft", "energy_above_hull_meV_per_atom": 100, "magnetic_order": "none"}, "notes_on_the_results": {"notes": ["At Sr and Zn, a coarser mesh of k-points may change the gradient by up to a quarter, or by 0.04 × 10²¹ V/m² where it is small."]}, "run_times": {"this_property": ["r²SCAN single point with electric field gradients, 2 runs (10 atoms): 13 s (588 k-points) and 20 s (1,296 k-points) on 16 vCPUs."]}}